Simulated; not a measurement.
{"formula": "C18H14F4N2O2", "space_group": "P-1", "property": "band gap", "method": {"name": "HSE06, without phonons or spin–orbit coupling, but for the values that name the coupling", "program": "dft", "known_error": ""}, "notes": ["Coordinates of k are in the reciprocal axes of the conventional cell."], "structure": {"cell": {"a": 6.084, "b": 7.36, "c": 8.913, "alpha": 87.63, "beta": 75.53, "gamma": 71.25}, "sites": [["C", "2i", 0.0079, 0.31, 0.2816], ["C", "2i", 0.0591, 0.2299, 0.4183], ["C", "2i", 0.0746, 0.8929, 0.4882], ["C", "2i", 0.13, 0.4298, 0.2037], ["C", "2i", 0.2416, 0.268, 0.4667], ["C", "2i", 0.3568, 0.3861, 0.38], ["C", "2i", 0.3504, 0.027, 0.9031], ["C", "2i", 0.3779, 0.8734, 0.9995], ["C", "2i", 0.47, 0.1606, 0.901], ["H", "2i", 0.0879, 0.4992, 0.1001], ["H", "2i", 0.1287, 0.7171, 0.7634], ["H", "2i", 0.1186, 0.8513, 0.3653], ["H", "2i", 0.2429, 0.8715, 0.5202], ["H", "2i", 0.2886, 0.2119, 0.5729], ["H", "2i", 0.4991, 0.4194, 0.4141], ["H", "2i", 0.4557, 0.6101, 0.1925], ["O", "2i", 0.4292, 0.3123, 0.8117], ["N", "2i", 0.3015, 0.4687, 0.252], ["F", "2i", 0.2031, 0.0476, 0.8087], ["F", "2i", 0.2605, 0.7483, 0.9931]], "relaxed_in": "r²SCAN+rVV10", "starting_structure": "a measured one from the Crystallography Open Database"}, "values": {"band_gap_eV": 3.84, "gap_type": "indirect", "valence_top_at": "zone-boundary point k = (0.5, 0.5, 0)", "conduction_bottom_at": "zone-boundary point k = (0.5, 0, 0)", "least_direct_gap_eV": 3.88, "least_direct_gap_at": "zone-boundary point k = (0.5, 0.5, 0.5)", "band_gap_with_spin_orbit_eV": 3.84}, "ground_state": {"method": "r²SCAN+rVV10", "program": "dft", "energy_above_hull_meV_per_atom": 322, "band_gap_eV": 2.88, "magnetic_order": "none"}, "notes_on_the_results": {"notes": ["Spin–orbit coupling doesn't change the gap in r²SCAN on this structure, and so is taken not to change HSE06's.", "The remaining notes are on the crystal's structure and ground state.", "Its volume ends 5% smaller than in the measured structure from which it began. The calculation leaves out thermal and zero-point expansion."]}, "run_times": {"this_property": ["HSE06 single point with band energies (40 atoms, 32 k-points, bands at 4 k-points): 44 s on 16 vCPUs (Intel Xeon).", "r²SCAN single point, 2 runs (40 atoms): 16 s (32 k-points) and 19 s (120 k-points) on 16 vCPUs.", "r²SCAN single point with band energies, 3 runs (40 atoms, 32 k-points): from 9 s (bands at 15 k-points) to 16 s (bands at 131 k-points) on 16 vCPUs, summing to 37 s.", "r²SCAN+SOC single point with band energies (40 atoms, 32 k-points, with a search for the band edges over many further k-points): 25 s on 16 vCPUs (AMD EPYC).", "Together these used 38 vCPU-minutes.", "Of these, the runs added for a study of the band edges with spin–orbit coupling (methods run: r²SCAN, r²SCAN+SOC) used 26 vCPU-minutes.", "A calculation may also rest on runs that weren't added for it."]}}